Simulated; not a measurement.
{"formula": "K2Ag2NpTe4", "space_group": "C2/m", "property": "altermagnetism and spin splitting", "method": {"name": "r²SCAN+rVV10", "program": "dft", "known_error": "Its classing of a given order agreed with a second analysis for all 137 antiferromagnets in our tests, so it is as sure as the calculated order and structure."}, "notes": ["These values belong to the calculated collinear order, which may well not be the real one, and another order would have others.", "The values leave out spin–orbit coupling.", "The remaining notes are on the crystal's structure and ground state.", "A partly filled 5f shell has several states in r²SCAN, and a calculation can end in one that is up to 0.1 eV per atom above the lowest, with another gap and another ranking of the magnetic orders.", "The moments on neptunium are the spins alone, without the orbital moment, which opposes the spin and is usually as large or larger. The real moments on neptunium, and their order, may be quite different, or they may vanish.", "r²SCAN+rVV10 can choose the wrong magnetic order, or give one to a crystal that really has none."], "caution": "The crystal's structure or ground state is in some doubt; see the notes after the results.", "values": {"is_altermagnet": false, "largest_spin_moment_within_a_sphere_μB": 3.36}, "structure": {"cell": {"a": 16.156, "b": 4.454, "c": 8.398, "beta": 110.59}, "sites": [["K", "4i", 0.1332, 0, 0.5735], ["Ag", "4i", 0.3149, 0, 0.0118], ["Np", "2a", 0, 0, 0], ["Te", "4i", 0.1982, 0, 0.2056], ["Te", "4i", 0.488, 0, 0.2465]], "relaxed_in": "r²SCAN+rVV10", "starting_structure": "a calculated one from the Alexandria database"}, "ground_state": {"method": "r²SCAN+rVV10", "program": "dft", "energy_above_hull_meV_per_atom": 0, "magnetic_order": "antiferromagnetic"}, "notes_on_the_results": {"notes": ["In the calculated order, spins are opposed in all of the Np–Np pairs at 4.45 Å. The real crystal's pattern can be another.", "It isn't an altermagnet, since a translation takes one spin's atoms to the other's, which makes the two spins' bands the same at every k-point. None of the orders that were searched is one.", "The remaining notes are on the crystal's structure and ground state.", "The ground state's band edges weren't searched for again with spin–orbit coupling, so its gap with that may be too wide.", "In r²SCAN+rVV10, a gap as narrow as this crystal's is often half the real one, or less."]}}